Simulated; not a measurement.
{"formula": "Y2Si", "space_group": "Cmcm", "property": "plasma frequency and Fermi velocity", "method": {"name": "r²SCAN", "program": "The DFT code and BoltzTraP2 26.3.1", "known_error": "In our tests on 28 metals, its plasma frequencies missed the measured ones by 13% in the median and were mostly too high, most of all in the magnets Fe and FeSn, at 1.7 and 2.6 times the measured."}, "notes": ["BoltzTraP2 interpolated the bands from 605 irreducible k-points. The sums over the Fermi surface are at 300 K, without spin–orbit coupling. The plasma frequency is Drude's, unscreened. All electrons are taken to have one mean free path λ, which isn't calculated. Correlations that make electrons heavier are left out."], "values": {"plasma_frequency_eV": 1.73, "rms_fermi_velocity_1e5_m_per_s": 3.37, "resistivity_times_mean_free_path_1e-16_ohm_m2": 58.3, "lowest_plasma_frequency_eV": 1.46, "highest_plasma_frequency_eV": 1.97, "resistivity_times_mean_free_path_along_best_axis_1e-16_ohm_m2": 44.8, "resistivity_times_mean_free_path_along_worst_axis_1e-16_ohm_m2": 80.5}, "structure": {"cell": {"a": 4.187, "b": 11.658, "c": 6.424}, "sites": [["Y", "4a", 0, 0, 0], ["Y", "4c", 0, 0.29, 0.25], ["Si", "4c", 0, 0.6151, 0.25]], "relaxed_in": "r²SCAN", "starting_structure": "a calculated one from the Alexandria database"}, "ground_state": {"method": "r²SCAN", "program": "dft", "energy_above_hull_meV_per_atom": 79, "magnetic_order": "none"}, "notes_on_the_results": {"notes": ["The plasma frequency is 1.97 eV along a, 1.72 along b and 1.46 along c, with a root mean square of 1.73. On their own k-mesh, these sums have 0.26 states per eV and atom at the Fermi level.", "The resistivity times λ is 44.8 × 10⁻¹⁶ Ω m² along a, 59.7 along b and 80.5 along c, with a harmonic mean of 58.3."]}, "run_times": {"this_property": ["r²SCAN single point with band energies (6 atoms, 300 k-points, bands at 99 k-points): 13 s on 4 vCPUs (AMD EPYC).", "r²SCAN single point with band energies, 4 runs (6 atoms, 300 k-points): from 7 s (bands at 228 k-points) to 17 s (bands at 320 k-points) on 16 vCPUs (AMD EPYC), summing to 40 s.", "BoltzTraP2, band interpolation and Boltzmann transport, 3 runs (6 atoms, 5 bands): from 4 s (99 irreducible k-points) to 5 s (605 irreducible k-points) on 4 vCPUs (AMD EPYC), summing to 13 s.", "Together these used 12 vCPU-minutes."]}}